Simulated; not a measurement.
{"formula": "Ni2RuPd", "space_group": "P4/mmm", "property": "band gap", "method": {"name": "HSE06, without phonons or spin–orbit coupling", "program": "dft", "known_error": "In our tests HSE06 closed several narrow gaps, of up to 0.3 eV, and an optical one of 0.75 eV. A zero can also be false where the real crystal has a lower symmetry."}, "structure": {"cell": {"a": 2.626, "c": 7.169}, "sites": [["Ni", "2g", 0, 0, 0.2395], ["Ru", "1c", 0.5, 0.5, 0], ["Pd", "1d", 0.5, 0.5, 0.5]], "relaxed_in": "r²SCAN", "starting_structure": "a calculated one from the Alexandria database"}, "values": {"band_gap_eV": 0.0}, "ground_state": {"method": "r²SCAN", "program": "dft", "energy_above_hull_meV_per_atom": 109, "band_gap_eV": 0.0, "magnetic_order": "none"}, "run_times": {"this_property": ["HSE06 single point with band energies (4 atoms, 288 k-points, bands at 7 k-points): 11 s on 16 vCPUs (AMD EPYC)."]}}